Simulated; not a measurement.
{"formula": "Fr2RaU2O7", "space_group": "I4/mmm", "property": "band gap", "method": {"name": "HSE06, without phonons or spin–orbit coupling", "program": "dft", "known_error": "We have no test on such magnets, and in our tests on four magnetic dioxides of actinides HSE06 missed the measured gap by 0.3 eV on average."}, "notes": ["Whether the gap is direct is judged in the zone of the magnetic cell, which is twice as large as the crystal's primitive cell and folds its bands.", "Spin–orbit coupling, which is left out, splits a partly filled f shell, and may change this gap markedly.", "The remaining notes are on the crystal's structure and ground state.", "Nearly all the compounds of Fr and Ra from which the hull is built are copies of like elements' compounds, so a missing competing phase is likelier than usual.", "The ground state's moments on uranium are the spins alone, without the orbital moments that spin–orbit coupling brings. The real moments on uranium, and their order, may be quite different, or they may vanish.", "r²SCAN+U can choose the wrong magnetic order, or give one to a crystal that really has none."], "structure": {"cell": {"a": 4.433, "c": 24.411}, "sites": [["Fr", "4e", 0, 0, 0.1923], ["Ra", "2a", 0, 0, 0], ["U", "4e", 0, 0, 0.4096], ["O", "2b", 0, 0, 0.5], ["O", "4e", 0, 0, 0.3287], ["O", "8g", 0, 0.5, 0.0831]], "relaxed_in": "r²SCAN+U (U = 1 eV on uranium)", "starting_structure": "a guess, made by putting other elements into another crystal's structure, with its cell estimated from like compounds, by learned potentials and a fit to DFT's volumes"}, "values": {"band_gap_eV": 3.75, "gap_type": "indirect, but nearly direct", "least_direct_gap_eV": 3.77, "band_gap_with_spin_orbit_eV": null, "sizes_of_the_largest_moments_within_atomic_spheres_μB": {"U": 0.83}}, "ground_state": {"method": "r²SCAN+U", "program": "dft", "energy_above_hull_meV_per_atom": 0, "band_gap_eV": 2.43, "band_gap_with_spin_orbit_eV": 2.01, "magnetic_order": "antiferromagnetic"}, "notes_on_the_results": {"notes": ["HSE06 with spin–orbit coupling isn't set up here for magnets. The change that the coupling makes in r²SCAN+U would leave a gap of 3.32 eV, but what it does to this partly filled shell there needn't hold in HSE06."]}, "run_times": {"this_property": ["HSE06 single point with band energies, 2 runs (24 atoms, 15 k-points, bands at 2 k-points, spin-polarised): 6.2 to 7.6 min each on 32 vCPUs.", "PBEsol+U single point, 2 runs (24 atoms, 9 k-points, spin-polarised): 37 to 45 s each on 4 vCPUs (Intel Xeon).", "PBEsol+U search for the lowest filling of the orbitals (24 atoms, 9 k-points, spin-polarised, light settings): 35 s on 4 vCPUs (Intel Xeon).", "Together these used 7.5 vCPU-hours."]}}